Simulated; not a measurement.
{"formula": "C22H16Cd2N6O8", "space_group": "P-1", "property": "Bader charges", "method": {"name": "r²SCAN+rVV10, with Bader's analysis of the density", "program": "our DFT code", "known_error": "In our tests on over 100 crystals, our DFT code's and VASP's mean charges of an element differed by 0.01 e in the median, and by about 0.3 e at most, in perchlorates, where our DFT code's match a calculation with all the electrons."}, "notes": ["Sites are numbered by element in the order of the structure's list, and are given only where an element's atoms differ by 0.05 e or more.", "A Bader charge is not an oxidation state: in a salt it's usually smaller, and in an alloy it also counts how the atoms share the space.", "Our own script averages the atoms' charges, and gives any maximum of the density on a bond between two like atoms of a non-metal or metalloid to those atoms.", "The remaining notes are on the crystal's structure and ground state.", "The gap in r²SCAN+rVV10 is typically 20 to 30% too narrow, by our tests."], "caution": "The crystal's structure or ground state is in some doubt; see the notes after the results.", "values": {"mean_charges_e": {"Cd": 1.38, "C": 0.62, "O": -1.25, "N": -1.28, "H": 0.08}, "charges_of_unlike_sites_e": {"C1": 0.35, "C2": 0.35, "C3": 0.58, "C4": 1.07, "C5": 1.71, "C6": -0.01, "C7": 0.49, "C8": 0.58, "C9": 0.0, "C10": 1.74, "C11": -0.03, "N1": -1.24, "N2": -1.33, "N3": -1.26, "H1": 0.1, "H2": 0.04, "H3": 0.07, "H4": 0.09, "H5": 0.09, "H6": 0.04, "H7": 0.09, "H8": 0.12}, "mean_basin_volumes_Å3": {"Cd": 15.2, "C": 8.5, "O": 15.7, "N": 14.0, "H": 6.2}}, "structure": {"cell": {"a": 7.32, "b": 8.474, "c": 9.728, "alpha": 83.35, "beta": 68.65, "gamma": 84.14}, "sites": [["Cd", "2i", 0.2365, 0.0896, 0.0299], ["C", "2i", -0.0212, 0.6548, 0.5485], ["C", "2i", 0.1149, 0.6178, 0.3922], ["C", "2i", 0.0698, 0.3511, 0.8343], ["C", "2i", 0.0804, 0.4875, 0.7328], ["C", "2i", 0.1609, 0.9595, 0.7683], ["C", "2i", 0.3134, 0.0067, 0.495], ["C", "2i", 0.3277, 0.4319, 0.8856], ["C", "2i", 0.3282, 0.5693, 0.7938], ["C", "2i", 0.3379, 0.981, 0.6314], ["C", "2i", 0.4268, 0.0507, 0.2246], ["C", "2i", 0.4729, 0.026, 0.3637], ["O", "2i", -0.0048, 0.9869, 0.7552], ["O", "2i", 0.183, 0.9148, 0.8906], ["O", "2i", 0.3588, 0.1854, 0.1916], ["O", "2i", 0.4418, 0.93, 0.1536], ["N", "2i", -0.04, 0.5135, 0.6524], ["N", "2i", 0.1939, 0.3254, 0.9062], ["N", "2i", 0.2079, 0.5975, 0.7177], ["H", "2i", -0.0396, 0.2649, 0.8587], ["H", "2i", 0.1683, 0.3083, 0.4525], ["H", "2i", 0.1243, 0.724, 0.316], ["H", "2i", 0.0316, 0.7495, 0.5877], ["H", "2i", 0.1665, 0.0108, 0.4923], ["H", "2i", 0.2633, 0.5816, 0.3911], ["H", "2i", 0.4299, 0.405, 0.9435], ["H", "2i", 0.4301, 0.6591, 0.781]], "relaxed_in": "r²SCAN+rVV10", "starting_structure": "a measured one from the Crystallography Open Database"}, "ground_state": {"method": "r²SCAN+rVV10", "program": "our DFT code", "energy_above_hull_meV_per_atom": 211, "magnetic_order": "none"}, "notes_on_the_results": {"notes": ["The basins leave out 5% of the cell, where the density is under 0.001 electrons per bohr³.", "The remaining notes are on the crystal's structure and ground state.", "The crystal's relaxation moved far from the starting structure."]}, "run_times": {"this_property": ["Our DFT code, r²SCAN+rVV10 single point with Bader charges (54 atoms, 72 k-points): 43 s on 16 vCPUs (AMD EPYC)."]}}